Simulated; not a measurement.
{"kind": "the pinning of a ferroelectric domain wall by a point defect", "material": "ZrO₂", "phase": "the polar orthorhombic phase (Pca2₁), with its long axis a, its polar and spacer layers of oxygen stacked along b, and its polar axis c. Its non-polar parent is taken as the cubic fluorite", "condition": "on its own relaxed lattice", "wall": "180° wall on (010), with the tetragonal pattern kept and the polar layers in register", "domains": "B is A under the operation (−a,b,−c) about a cation's site of the cubic fluorite. The tetragonal pattern is the oxygen columns' alternating shift along a.", "route": "As the wall moves, each oxygen stays within its own tetrahedron of cations.", "defect": "Y in place of Zr, with a charge of −1", "site": "at (0, 0, 0) of the non-polar parent's cell", "method": "Plane-wave PAW DFT at 0 K, with no applied field and no zero-point energy, in our DFT code, whose builds are named with the runs below. The main method is r²SCAN+rVV10, on whose forces the structures were relaxed. The periodic cell has 264 sites and two walls, and is 56 Å long. Its vectors are held at the clean cell's, midway through a step. The defect repeats every 7.3 Å along the wall, one to 54 Å², and every energy is for that area. A uniform background balances its charge, with no correction. Its images make a charged sheet, whose field can attract a wall that is more polarisable than a domain. One wall was put at 4 places, 5.1 Å apart. At each, the defect began on its own site, wherever the switching had carried that, and its diffusion wasn't searched. Deep in a domain the defect lies 16.5 Å or more from either wall. Each time DFT relaxed it, the learned potential PET-MAD then relaxed 11 shaken copies, and DFT tried the lowest other forms that it found, and those from the wall's other places, if any. PET-MAD also relaxed up to 8 starts each time with one nearby oxygen moved by about 1 Å. DFT tried up to three low forms from those, and any like forms from the other places, short of a hop, which lowered none of the structures. A wall's stated distance leaves out any slide or lean of under a fifth of a step. At its lowest place, the host's moves and any empty site count from a clean cell whose wall lies only about there, which can shift them by 0.1 Å or more. A climbing elastic band joins each place to the next. It began on the clean wall's path, and on another too where PET-MAD found a lower one from other orders of the moving rows. The values in r²SCAN, PBEsol, LDA and HSE06 are single points on the main method's structures, stretched to each one's own lattice, which tend to agree better than separate relaxations would. At this wall the LDA can favour the form halfway through a step, where it usually has no point. So its barriers, which count from a band's ends, can lie far under its highest climbs, as they did by 21 to 69% in three alloys that are rich in Zr. Our DFT code's energies are on a shifted 2×2×1 k-mesh, at a cutoff of 540 eV (510 in HSE06). Its search for lower electronic states was on for each of those points, which were closed shells, without spin.", "numerical_checks": "For 55 cases in AlN, GaN and ZnO, a cell of 1.5 or 2 times the area, with longer columns, changed 54 bindings by 0.012 eV on average (7% of their mean size, and 0.15 eV at most, though some under 0.04 eV rose by half or more), and one by 0.22 eV, or 46% (GaN's N vacancy with a charge of +3, which took another form in the wider cell). But the barrier through the defect, less the clean wall's, fell in 46 of the 47 that have one, on average by about 100% of its mean size, and in nine enough to change its sign. For three defects in PbTiO₃, at 2.25 times the area, those two changes were 27% and 87%. For six at HfO₂'s Pbca wall, at twice the area, they were 7% and 104%, and for a charged vacancy the second changed sign. At another of HfO₂'s (010) walls three bindings fell by 8 to 38%, most for a charged vacancy that had held the wall partway through a step. So barriers, and such bindings, hold only for the cell that is named. Other walls of fluorites, and the niobates, hadn't been compared so. In 16 cases VASP's bindings on the same structures differed by 4% on average. Three times as many shaken copies changed none of 15 defects in AlN, HfO₂ and PbTiO₃ by over 1 meV, but shakes can miss a lower form altogether. Only fluorites can have had such starts, and the method says if they did. ", "series": ["The 180° wall on (010), with the tetragonal pattern kept and the polar layers in register, moving so that each oxygen stays within its own tetrahedron of cations, in ZrO₂, on its own relaxed lattice, with a defect at (0, 0, 0) of the non-polar parent's cell, in a supercell of 264 sites, changing the defect", "The 180° wall on (010), with the tetragonal pattern kept and the polar layers in register, moving so that each oxygen stays within its own tetrahedron of cations, with Y in place of a cation, with a charge of −1, at (0, 0, 0) of the non-polar parent's cell, in a supercell of 264 sites, changing the crystal"], "lab_check": "No measured wall energy, barrier or binding energy was found for HfO₂ or ZrO₂, so these values are unchecked. Of the first twelve 180° walls calculated in Hf₀.₅Zr₀.₅O₂, the main method's lowest is the one that is locally Pbca, which is the one that has been imaged (PMC8814215). That is a weak test, since earlier calculations agree. A preprint's line scans find more La at two of HfO₂'s walls than in the domains (arXiv:2603.15041), and our mark, set beforehand, was that La paired with a vacancy binds by over 0.05 eV at more than half of the walls. It does so at four of the six that were calculated, one of them by only 0.07 eV, and the other two give no binding, since the vacancy hops. That too is weak, as it tests only a sign, and our rule for telling a hop was settled after those runs.", "frame": "The wall lies in the xy plane, with the domain A above it and B below, and a step moves it upwards, so that B grows. From the non-polar parent, A's cations are shifted against its anions towards +x, and B's towards −x, and at a 90° wall both towards +z as well. A row is a line of atoms along x.", "meanings": "The binding energy is how far the lowest of the wall's places lies below the defect deep in the domain that it prefers. It's about zero or negative for a defect that repels the wall. The highest climb is the largest rise from any place to a later one as the wall passes, where steps beyond those calculated are taken to have the clean barrier.", "binding_energy_eV": {"r²SCAN+rVV10": 0.149, "r²SCAN": 0.132, "PBEsol": 0.158, "LDA": 0.207, "HSE06": 0.147}, "energy_deep_in_B_less_that_deep_in_A_eV": {"r²SCAN+rVV10": 0.0, "r²SCAN": -0.002, "PBEsol": 0.0, "LDA": 0.001, "HSE06": -0.003}, "clean_wall's_barrier_eV": {"r²SCAN+rVV10": 0.096, "r²SCAN": 0.056, "PBEsol": 0.098, "LDA": 0.174, "HSE06": 0.041}, "barrier_of_the_step_through_the_defect_upwards_and_downwards_eV": {"r²SCAN+rVV10": [0.229, 0.09], "r²SCAN": [0.217, 0.099], "PBEsol": [0.233, 0.092], "LDA": [0.233, 0.044], "HSE06": [0.224, 0.101]}, "highest_climb_to_pass_the_defect_upwards_and_downwards_eV": {"r²SCAN+rVV10": [0.256, 0.303], "r²SCAN": [0.217, 0.275], "PBEsol": [0.269, 0.309], "LDA": [0.382, 0.381], "HSE06": [0.224, 0.28]}, "agreement": "The methods agree on the sign of the defect's binding energy to the wall, and span 36% of the largest value. The methods disagree on the sign of the barrier of the step through the defect, as the mean of its two directions, less the clean wall's, and span 130% of the largest value. The methods agree on the sign of the highest climb to pass the defect, in the harder direction, less the clean wall's barrier, and span 14% of the largest value.", "as_the_wall_passes": {"states": ["defect deep in A", "wall 6.4 Å below the defect", "top of band 1", "wall 1.3 Å below the defect", "top of band 2", "wall 3.7 Å above the defect", "top of band 3", "wall 8.8 Å above the defect", "defect deep in B"], "energies_eV": {"r²SCAN+rVV10": [0.0, 0.075, 0.154, -0.149, 0.08, -0.01, 0.107, -0.017, 0.0], "r²SCAN": [0.0, 0.05, 0.141, -0.134, 0.083, -0.016, 0.071, -0.018, -0.002], "PBEsol": [0.0, 0.067, 0.15, -0.159, 0.074, -0.018, 0.111, -0.018, 0.0], "LDA": [0.0, 0.107, 0.139, -0.207, 0.026, -0.018, 0.173, -0.018, 0.001], "HSE06": [0.0, 0.033, 0.13, -0.15, 0.074, -0.027, 0.056, -0.02, -0.003]}}, "in_r²SCAN+rVV10": {"clean_wall_energy_mJ_per_m2": 309, "single_domain": {"lattice_Å": {"a": 5.271, "b": 5.06, "c": 5.083}, "change_of_polarisation_as_the_wall_passes_by_Berry_phases_µC_per_cm2": 107.4}, "deep_in_A": {"Y in place of Zr": {"distances_to_the_nearest_counter_ions_Å": [2.16, 2.23, 2.27, 2.29, 2.3, 2.33, 2.34, 3.19], "Bader_charge": 2.25}, "furthest_move_of_a_host_atom": "O, by 0.18 Å"}, "deep_in_B": {"Y in place of Zr": {"distances_to_the_nearest_counter_ions_Å": [2.16, 2.23, 2.27, 2.28, 2.3, 2.33, 2.34, 3.19], "Bader_charge": 2.25}, "furthest_move_of_a_host_atom": "O, by 0.18 Å"}, "at_the_lowest_of_the_wall's_places": {"Y in place of Zr": {"distances_to_the_nearest_counter_ions_Å": [2.2, 2.23, 2.24, 2.25, 2.39, 2.4, 2.43, 2.47], "Bader_charge": 2.25}, "furthest_move_of_a_host_atom": "O, by 0.19 Å"}}, "from_the_last_filled_level_to_the_first_empty_one_on_the_k-mesh_deep_in_A_deep_in_B_and_at_the_lowest_place_eV": {"about": "The charged sheet bends the bands across this cell, which can narrow these by 1 eV or more, and in a squat cell its images can widen them. So they're neither the crystal's gap nor a lone defect's level.", "r²SCAN+rVV10": [4.14, 4.14, 4.02], "HSE06": [5.2, 5.2, 5.08], "with_the_walls_and_no_defect": {"r²SCAN+rVV10": 4.56, "HSE06": 5.69}}, "structure_in_r²SCAN+rVV10": {"about": "The atoms within 3.9 Å of the defect at the lowest of the wall's places, in Å from it.", "atoms": ["Y 0.000 0.000 0.000", "O -1.351 -1.217 1.242", "O -1.341 1.133 -1.383", "O 1.353 -1.162 -1.350", "O 1.240 1.182 1.466", "O 1.282 -1.612 1.220", "O 1.288 1.559 -1.298", "O -1.385 1.475 1.350", "O -1.293 -1.647 -1.303", "Zr 2.457 -0.170 2.474", "Zr -0.070 -2.585 2.460", "Zr 2.526 -0.010 -2.529", "Zr -2.558 -0.027 -2.532", "Zr -2.625 -0.178 2.470", "Zr -2.516 2.596 -0.032", "Zr -0.013 2.597 -2.531", "Zr 2.564 2.577 0.032", "Zr -0.068 2.690 2.463", "Zr 0.009 -2.668 -2.519", "O 0.705 -0.794 3.521", "Zr -2.518 -2.694 0.032", "Zr 2.567 -2.676 -0.032"]}, "run_times": ["r²SCAN+rVV10 relaxation of the unit cell in our DFT code, with starts or steps proposed by the learned potential PET-MAD, and its Berry phases (12 atoms): 42 s on 8 vCPUs (AMD EPYC).", "r²SCAN+rVV10 relaxations and elastic bands of a clean wall in our DFT code, with starts or steps proposed by the learned potential PET-MAD and a rough term for long-range fields (132 atoms): 6,799 s on 16 vCPUs (Intel Xeon).", "r²SCAN+rVV10 single points in our DFT code, with a search for lower electronic states, 3 runs (132 to 264 atoms): 1,105 to 4,480 s each on 16 vCPUs (Intel Xeon, Intel Xeon 6975P-C).", "r²SCAN+rVV10 relaxations and elastic bands of the clean wall in the defect's cell, in our DFT code, with starts or steps proposed by the learned potential PET-MAD (264 atoms): 3,686 s on 32 vCPUs (Intel Xeon).", "r²SCAN+rVV10 relaxations of the defect with the wall at one place, in our DFT code, with starts or steps proposed by the learned potential PET-MAD, 6 runs (264 atoms): 405 to 1,305 s each on 16 vCPUs (AMD EPYC, Intel Xeon).", "r²SCAN+rVV10 relaxations in our DFT code, where the defect's forms at the wall's places differed, from each other's: 12 s on 16 vCPUs (Intel Xeon).", "a search by the learned potential PET-MAD for forms of the defect with one anion moved far, and r²SCAN+rVV10 relaxations in our DFT code of any low ones, 6 runs: 14 to 178 s each on 16 vCPUs (AMD EPYC, Intel Xeon).", "r²SCAN+rVV10 elastic bands of one step of the wall, in our DFT code, with starts or steps proposed by the learned potential PET-MAD, 3 runs (264 atoms): 4,141 to 13,965 s each on 16 vCPUs (Intel Xeon).", "r²SCAN relaxation of the unit cell in our DFT code, with starts or steps proposed by the learned potential PET-MAD, and its Berry phases (12 atoms): 49 s on 8 vCPUs (AMD EPYC).", "r²SCAN single points in our DFT code, with a search for lower electronic states, 2 runs (264 atoms): 2,445 to 6,563 s each on 16 vCPUs (Intel Xeon).", "PBEsol relaxation of the unit cell in our DFT code, with starts or steps proposed by the learned potential PET-MAD, and its Berry phases (12 atoms): 51 s on 8 vCPUs (AMD EPYC).", "PBEsol single points in our DFT code, with a search for lower electronic states, 2 runs (264 atoms): 571 to 599 s each on 16 vCPUs (AMD EPYC, Intel Xeon).", "LDA relaxation of the unit cell in our DFT code, with starts or steps proposed by the learned potential PET-MAD, and its Berry phases (12 atoms): 42 s on 8 vCPUs (AMD EPYC).", "LDA single points in our DFT code, with a search for lower electronic states, 2 runs (264 atoms): 465 to 1,273 s each on 16 vCPUs (AMD EPYC, Intel Xeon).", "HSE06 relaxation of the unit cell in our DFT code, with starts or steps proposed by the learned potential PET-MAD (12 atoms): 51 s on 8 vCPUs (AMD EPYC).", "HSE06 single points in our DFT code, with a search for lower electronic states, 2 runs (264 atoms): 8,560 to 11,315 s each on 32 vCPUs (AMD EPYC, Intel Xeon)."]}